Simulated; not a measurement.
{"formula": "KSc(SO4)2", "space_group": "P-3m1", "property": "Raman spectrum", "method": {"name": "harmonic modes at Γ, from force constants, Born charges and Raman tensors by perturbation theory in r²SCAN, with Placzek's formula for a powder's areas at 532 nm and 300 K, off resonance", "program": "The DFT code, with our own scripts for the modes, their symmetries and their areas", "known_error": "In our tests on 40 insulators, half of 110 measured Raman lines were met within 1.4%, and nine in ten within 7%; none of those crystals had an imaginary mode at Γ."}, "notes": ["Strongest means of largest area. Widths aren't calculated, and a narrow line may stand taller.", "A mode whose frequency is imaginary or zero has no Raman strength.", "Only a few kinds of bond are examined in naming a mode's motion, so it may also stretch others.", "A negative frequency is an imaginary one.", "The remaining notes are on the crystal's structure and ground state.", "The gap in r²SCAN is typically 20 to 30% too narrow, by our tests."], "caution": "Some of these results are doubtful; see the notes after them.", "structure": {"cell": {"a": 5.244, "c": 7.539}, "sites": [["K", "1a", 0, 0, 0], ["Sc", "1b", 0, 0, 0.5], ["S", "2d", "1/3", "2/3", 0.2626], ["O", "2d", "1/3", "2/3", 0.0712], ["O", "6i", 0.1805, 0.8195, 0.3323]], "relaxed_in": "r²SCAN", "starting_structure": "a calculated one from the Materials Cloud three-dimensional crystals database, as copied in the data set Massive Atomic Diversity"}, "values": {"lines_allowed_by_symmetry": 9, "strongest_line_cm-1": null, "strongest_line_percent_of_area": null, "strongest_line_efficiency_1e-9_per_cm_per_sr": null, "total_efficiency_1e-9_per_cm_per_sr": null, "lines": [{"frequency_cm-1": -27, "symmetry": "Eg", "area_percent_of_strongest": null, "kinetic_energy_and_motion": "O 94%; turns SO₄ groups"}, {"frequency_cm-1": 178, "symmetry": "Eg", "area_percent_of_strongest": null, "kinetic_energy_and_motion": "O 79%, S 21%; shifts SO₄ groups"}, {"frequency_cm-1": 214, "symmetry": "A1g", "area_percent_of_strongest": null, "kinetic_energy_and_motion": "O 64%, S 36%; shifts SO₄ groups"}, {"frequency_cm-1": 437, "symmetry": "Eg", "area_percent_of_strongest": null, "kinetic_energy_and_motion": "O 100%; bends SO₄ groups"}, {"frequency_cm-1": 597, "symmetry": "A1g", "area_percent_of_strongest": null, "kinetic_energy_and_motion": "O 80%, S 20%; bends SO₄ groups"}, {"frequency_cm-1": 628, "symmetry": "Eg", "area_percent_of_strongest": null, "kinetic_energy_and_motion": "O 67%, S 33%; bends SO₄ groups"}, {"frequency_cm-1": 1043, "symmetry": "Eg", "area_percent_of_strongest": null, "kinetic_energy_and_motion": "O 60%, S 40%; stretches S–O antisymmetrically"}, {"frequency_cm-1": 1079, "symmetry": "A1g", "area_percent_of_strongest": null, "kinetic_energy_and_motion": "O 100%; stretches S–O symmetrically"}, {"frequency_cm-1": 1304, "symmetry": "A1g", "area_percent_of_strongest": null, "kinetic_energy_and_motion": "O 56%, S 44%; stretches S–O antisymmetrically"}], "optical_modes_by_where_symmetry_allows_them": {"Raman": "4A1g + 5Eg", "infrared": "5A2u + 6Eu", "neither Raman nor infrared": "A1u + A2g"}, "mean_electronic_permittivity": 2.54}, "ground_state": {"method": "r²SCAN", "program": "dft", "energy_above_hull_meV_per_atom": 13, "magnetic_order": "none"}, "notes_on_the_results": {"notes": ["By the unsettled areas, the line of largest area above 50 cm⁻¹, at 1043 cm⁻¹ and of symmetry Eg, has an efficiency of 189 × 10⁻⁹ per cm and steradian, and 53% of the area of all the lines above 50 cm⁻¹. Together, they have 358 × 10⁻⁹ per cm and steradian.", "No strongest line or area counts as a value, since the structure is unstable as calculated.", "For the three strongest lines by the unsettled areas, the sites with at least 15% of the kinetic energy are: O2 (60%) and S (40%) in the Eg line at 1043 cm⁻¹; O2 (46%), S (36%) and O1 (18%) in the A1g line at 214 cm⁻¹; O1 (52%), O2 (27%) and S (21%) in the Eg line at 178 cm⁻¹. An element's sites are numbered in the structure's order.", "An imaginary frequency means that in r²SCAN the crystal would distort along that vibration. Moving the atoms along the vibration at 79i cm⁻¹ would lower the space group to P-3.", "An imaginary mode, A2g at 79i cm⁻¹, isn't Raman-active, and so isn't among the lines.", "Its harmonic spectrum, by frozen waves, has a mode of 79i cm⁻¹ at Γ, so the crystal may distort at 0 K, and all of this is for the undistorted structure.", "The remaining notes are on the crystal's structure and ground state.", "The crystal lies 13 meV per atom above another structure of this formula, one from the Materials Project in space group C2/m."]}, "run_times": {"this_property": ["r²SCAN DFPT Γ-point phonons, permittivity and Born charges with their ground state (12 atoms, 75 k-points, further k-points of its own for the field's response): 19 s on 16 vCPUs (AMD EPYC).", "r²SCAN DFPT Raman tensors and χ⁽²⁾ with their ground state (12 atoms, 18 k-points, 48-point k-mesh for the density and further k-points of its own for the field's response): 20 s on 16 vCPUs (Intel Xeon).", "Together these used 10 vCPU-minutes."]}}